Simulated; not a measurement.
{"formula": "W3Se4S2", "space_group": "P-6m2", "property": "point defect", "of": {"defect": "S on W's site", "site": ["W", "2h", "1/3", "2/3", 0.3197]}, "method": {"name": "DD-RSH-CAM supercell at one k-point, with the atoms held where r²SCAN+rVV10 left them after a search in PBEsol, and corrected for its size", "program": "VASP 6.6.1, with our DFT code for the band gap and the permittivities, and pydefect 0.10.1 for the correction"}, "notes": ["Charges from +2 to −2 were calculated, in a supercell of 81 atoms whose images lie 9.8 Å apart. There, at one mean-value k-point, away from Γ, VASP relaxed 20 defect structures with PBEsol, and then, with r²SCAN+rVV10, the best at each charge that the defect held. A relaxation stops, often at its first step in the second functional, once it is predicted to gain under 4 meV more in the first or 8 meV in the second, and that gain is counted. One that runs out of steps may have up to 50 meV left. The size correction (after Kumagai and Oba) uses a static permittivity of 5.3 to 13.9 by axis. Of two sites it is on the one that is lowest at a charge of +2, by 0.80 eV in PBEsol. Its other charges were started only there, and on another site its levels may differ.", "The remaining notes are on the crystal's structure and ground state.", "With spin–orbit coupling a gap in r²SCAN+rVV10 is usually too narrow, so it needn't be nearer the real one than the gap without."], "caution": "Some of these results are doubtful; see the notes after them.", "values": {"stable_charges": null, "transition_levels": null}, "structure": {"cell": {"a": 3.253, "c": 20.001}, "sites": [["W", "1a", 0, 0, 0], ["W", "2h", "1/3", "2/3", 0.3197], ["Se", "2g", 0, 0, 0.2356], ["Se", "2g", 0, 0, 0.4038], ["S", "2h", "1/3", "2/3", 0.0768]], "relaxed_in": "r²SCAN+rVV10", "starting_structure": "a calculated one from the Alexandria database"}, "ground_state": {"method": "r²SCAN+rVV10", "program": "our DFT code", "energy_above_hull_meV_per_atom": 21, "magnetic_order": "none"}, "notes_on_the_results": {"notes": ["The perfect crystal gains by a distortion that a defect or a carrier set off in another calculation, so it is probably unstable at 0 K, and these numbers are for the undistorted form.", "VASP then ran DD-RSH-CAM on four of the defect's structures and on the perfect cell, with the atoms held. Those are the states that were stable in r²SCAN or might become so, and the hybrid hasn't tested any other charge. The valence-band top is the perfect cell's highest level, moved by r²SCAN's step from its k-point to the true top, and the gap of 1.2 eV is DD-RSH-CAM's by our DFT code. These values leave out spin–orbit coupling, which narrows the ground state's gap by 0.14 eV. DD-RSH-CAM's share of exact exchange falls from 100% at short range to 9% at long range, which is the inverse of the crystal's electronic permittivity, and is half way between at 0.4 Å. Where a band edge is made of d levels whose shell isn't full, DD-RSH-CAM's gap can be far too wide: by 1 to 3 eV in the monoxides from MnO to NiO (Liu et al., 2020, J. Phys.: Condens. Matter 32, 015502). In our tests it is 0.7 eV too wide in TiO₂, whose shell is empty, and in LiCoO₂, whose cobalt has no moment, it is 6.5 eV where HSE06 gives 4.2.", "Its levels in DD-RSH-CAM aren't settled, since not every run finished soundly.", "Counting from the valence-band top, the study from r²SCAN+rVV10's energies, in HSE06's gap of 1.1 eV, has (+1/0) at 0.21 eV; (0/−1) at 1.00 eV. That puts (+1/0) 0.87 eV and (0/−1) 0.07 eV below HSE06's conduction-band bottom.", "These further numbers aren't settled. By DD-RSH-CAM's own states, at +1, 0 and −1, (+1/0) lies 0.32 eV above the valence-band top.", "The remaining notes are on the crystal's structure and ground state.", "At its size, the gap in r²SCAN+rVV10 is typically 20 to 40% too narrow, by our tests, and can be under half the real one."], "on_the_method": {"known_error": "This sort of defect wasn't checked systematically, but donors' levels deeper than 0.1 eV were 0.4 eV from measured ones on average, and anion vacancies' 0.2 eV."}}, "run_times": {"this_property": ["Our DFT code, r²SCAN DFPT permittivity and Born charges with their ground state (9 atoms, 200 k-points, further k-points of its own for the field's response): 26 s on 16 vCPUs (AMD EPYC).", "Our DFT code, RPA@r²SCAN dielectric matrix at one q-point with its ground state (9 atoms, 9 k-points, 765 empty bands, 150 eV screening cutoff): 31 s on 16 vCPUs (Intel Xeon).", "Our DFT code, DD-RSH-CAM single point, 2 runs (9 atoms, 128 k-points): 76 to 88 s each on 16 vCPUs (Intel Xeon).", "Our DFT code, DD-RSH-CAM's screened stand-in single point with band energies (9 atoms, 128 k-points, bands at 3 k-points): 1.9 min on 16 vCPUs (Intel Xeon).", "Our DFT code, r²SCAN single point, 2 runs (9 atoms): 12 s (98 k-points) and 19 s (288 k-points) on 4 vCPUs (AMD EPYC).", "Our DFT code, r²SCAN single point with band energies, 3 runs (9 atoms, 200 k-points): from 18 s (bands at 6 k-points) to 24 s (bands at 79 k-points) on 4 vCPUs (AMD EPYC), summing to 65 s.", "Our DFT code, HSE06 single point with band energies (9 atoms, 128 k-points, bands at 3 k-points): 1.8 min on 16 vCPUs (Intel Xeon).", "Our DFT code, HSE06 single point (9 atoms, 128 k-points): 55 s on 16 vCPUs (Intel Xeon).", "Our DFT code, r²SCAN single point with band energies (9 atoms, 162 k-points, bands at 4 k-points): 13 s on 4 vCPUs (Intel Xeon).", "Our DFT code, r²SCAN DFPT Γ-point phonons, permittivity and Born charges with their ground state (9 atoms, 200 k-points, further k-points of its own for the field's response): 65 s on 16 vCPUs (Intel Xeon).", "pydefect, finite-size charge corrections, 20 runs: 2 to 4 s each on 4 vCPUs, summing to 56 s.", "Its runs, timed or not, include those on the perfect crystal, and the semilocal search for the defect's structures."]}}